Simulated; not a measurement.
{"material": "amorphous Zn₈₀Hf₂₀ oxide", "nominal_atomic_percent": {"Hf": 9.09, "O": 54.55, "Zn": 36.36}, "how_its_cells_were_made": "The learned potential PET-MAD-S 1.6 cooled 6 melts of about 99 atoms (starting temperature 3500 to 4100 K) at 78 to 91 K/ps, with its pressure corrected to DFT's, to 45% of their starting temperature, and then to 300 K in a few ps. VASP, in r²SCAN+rVV10 without spin, then relaxed each glass's atoms and volume at 0 K. Springs kept the hot anions from pairing. So fast a quench leaves more disorder than a real glass has, and the composition may really crystallise or unmix.", "cell": "Number 6 of 6. One cell's values scatter about the glass's.", "atoms_in_the_cell": {"Hf": 9, "O": 54, "Zn": 36}, "structure": {"method": "A learned potential's quench, last relaxed in r²SCAN+rVV10 by our DFT code.", "cubic_cell_side_angstrom": 10.724, "positions_angstrom": {"Hf": [[0.7, 1.61, 3.54], [10.64, 10.39, 6.53], [6.09, 8.82, 8.85], [6.64, 6.5, 4.48], [5.62, 7.89, 1.65], [2.86, 5.41, 10.6], [9.23, 4.41, 4.96], [0.36, 7.9, 9.2], [8.48, 9.53, 0.87]], "O": [[7.3, 7.04, 2.46], [1.2, 8.71, 0.33], [1.11, 1.16, 7.29], [2.17, 2.13, 4.77], [7.64, 10.47, 9.96], [2.2, 4.44, 6.96], [9.54, 2.73, 3.71], [0.3, 5.11, 4.26], [10.28, 3.89, 6.7], [1.71, 3.91, 9.66], [5.32, 2.89, 4.32], [5.88, 2.4, 9.74], [6.27, 10.4, 7.51], [3.63, 1.56, 7.84], [7.79, 7.99, 8.05], [0.87, 2.8, 1.92], [10.14, 9.44, 8.28], [4.05, 9.19, 2.09], [2.04, 6.66, 9.22], [4.2, 0.02, 4.9], [6.69, 8.0, 10.63], [6.62, 8.4, 4.92], [7.25, 0.26, 4.3], [4.63, 10.0, 9.85], [4.55, 1.22, 2.07], [1.93, 7.97, 3.42], [2.2, 0.79, 10.7], [1.69, 9.77, 5.58], [7.56, 4.71, 3.62], [4.94, 6.63, 3.19], [9.65, 8.89, 5.41], [1.38, 6.04, 1.26], [5.59, 5.55, 5.93], [4.7, 7.7, 8.13], [1.49, 10.69, 2.77], [4.3, 4.89, 8.92], [2.03, 9.22, 8.47], [10.27, 0.53, 4.71], [7.84, 3.16, 6.06], [9.05, 2.69, 9.52], [9.51, 4.43, 1.38], [8.99, 0.84, 6.97], [9.66, 8.75, 2.55], [2.98, 6.83, 5.93], [7.43, 5.19, 10.43], [4.03, 7.07, 0.42], [0.41, 7.11, 7.1], [9.46, 8.02, 10.64], [6.83, 9.6, 1.98], [3.7, 3.84, 0.84], [9.62, 0.49, 1.16], [8.45, 6.17, 5.49], [7.18, 2.16, 1.56], [10.04, 5.98, 9.22]], "Zn": [[3.8, 10.64, 0.79], [2.99, 9.72, 3.75], [5.95, 10.13, 5.58], [2.89, 0.65, 6.21], [6.27, 0.56, 2.68], [7.93, 5.46, 1.68], [3.18, 3.38, 8.31], [6.69, 3.14, 3.1], [2.15, 0.43, 8.82], [2.04, 2.66, 0.42], [8.32, 10.24, 8.17], [9.41, 4.43, 10.16], [9.18, 7.48, 6.69], [0.5, 4.7, 2.37], [1.3, 5.82, 5.73], [8.23, 9.2, 4.05], [0.33, 9.01, 3.95], [2.54, 7.92, 1.55], [5.11, 2.58, 0.82], [10.68, 7.45, 1.45], [0.73, 5.08, 8.21], [7.66, 1.68, 10.3], [2.12, 8.29, 6.76], [6.07, 3.75, 5.8], [8.15, 6.84, 9.63], [1.21, 2.89, 6.39], [5.22, 0.89, 8.67], [3.4, 6.93, 4.13], [3.92, 1.76, 3.87], [3.39, 8.25, 9.49], [9.01, 2.69, 7.65], [4.23, 6.03, 7.25], [0.74, 10.55, 0.92], [5.97, 4.39, 9.62], [8.48, 1.46, 5.09], [9.28, 2.45, 1.7]]}}, "density": {"method": "The volume that VASP's r²SCAN+rVV10 gave after the learned potential's quench.", "known_error": "It was 4% from the measured density (root mean square) in 45 oxide glasses and dense films.", "g_per_cm3": 6.49}, "thermal_conductivity": {"method": "Calculated by the harmonic theory of Allen and Feldman, in r²SCAN+rVV10 without spin, by our plane-wave PAW DFT code. That relaxed the cell's atoms again at its volume, to 0.003 eV/Å, and found its force constants by perturbation theory, at 500 eV and Γ. They were interpolated to 4×4×4 wavevectors, with the long-ranged forces of the Born charges. A mode's diffusivity sums its couplings to the others by the heat flux, and we gave that sum's delta function a Gaussian's standard deviation of 0.91 meV, which is four spacings of the lower half of the modes. The modes have Bose–Einstein statistics, and the structure is frozen at every temperature. Anharmonicity, the long free paths of sound waves, any electrons' heat and a film's interfaces are left out.", "known_error": "It usually reads low, and it failed its check on films. For about 55 bulk oxide glasses at room temperature, it gave a median 0.8 of the measured value, and 0.65 to 1.1 for eight in ten. About a quarter of those were measured as diffusivities, which we multiplied by our own heat capacities. For 19 oxide and nitride films the median was 0.8 too, but that range was 0.5 to 1.6, and it predicted the changes between one laboratory's films no better than assuming none. In–Zn and In–Ga–Zn oxides read 0.45 to 0.75, and no oxide of Hf or Zr could be checked. Other temperatures are nearly unchecked, and the cold values can be much lower still, as Si₃N₄'s was at 100 K.", "at_300_k_w_per_m_k": 0.743, "along_x_y_and_z_at_300_k_w_per_m_k": [0.759, 0.731, 0.737], "by_temperature_w_per_m_k": {"100 K": 0.421, "150 K": 0.549, "200 K": 0.638, "250 K": 0.7, "300 K": 0.743, "400 K": 0.794, "500 K": 0.822, "600 K": 0.839}}, "dielectric_response": {"method": "Perturbation theory in r²SCAN+rVV10 by our DFT code, on a shifted 2×2×2 mesh, with the ions' part from the harmonic modes at Γ. One soft mode can dominate that part in a cell.", "known_error": "These weren't themselves checked against measurements. In 356 oxide cells both constants were a median 2% above those of a method in VASP, whose static constant erred by about 25% against measured oxides. That one was 1.6 to 1.8 times too high for five of nine films with much La or Zr, and only 0.4 to 0.6 of the four highest measured constants, those of Nb₂O₅, SrTa₂O₆, LaLuO₃ and a bismuth borate.", "electronic_dielectric_constant": 4.09, "static_dielectric_constant": 13.9, "mean_born_charges_e": {"Hf": 4.79, "O": -2.2, "Zn": 2.11}}, "run_times": ["r²SCAN+rVV10 relaxation, perturbation theory with a field and Allen–Feldman sums in our DFT code (99 atoms): 622 s on 16 vCPUs (AMD EPYC)."]}